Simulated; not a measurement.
{"formula": "Sc2PtAl", "space_group": "Pmm2", "property": "electric field gradients and quadrupole couplings", "method": {"name": "r²SCAN", "program": "dft", "known_error": "These runs use's own PAW data, which differ from the ground state's."}, "notes": ["The gradients are for atoms at rest. Vzz is the tensor's principal value of largest size. A coupling is the size of eQVzz/h, for the isotope's tabulated quadrupole moment Q (Stone, IAEA, INDC(NDS)-0833, 2021). A site's number counts its element's sites in the structure's order.", "Spin–orbit coupling is left out, which can move the gradients at and beside Pt. In our tests it moved some heavy elements' by next to nothing, and Bi's in Bi₂Se₃ by over half.", "We haven't compared a gradient at Pt with measurement, so the known error doesn't cover it."], "caution": "Some of these results are doubtful; see the notes after them.", "values": {"sites": {"Sc1": {"Vzz_1e21_V_per_m2": 2.56, "asymmetry": 0.36, "isotope": "45Sc", "quadrupole_coupling_size_MHz": 13.6, "highest_NQR_line_MHz": 2.88}, "Sc2": {"Vzz_1e21_V_per_m2": 2.27, "asymmetry": 0.52, "isotope": "45Sc", "quadrupole_coupling_size_MHz": 12.1, "highest_NQR_line_MHz": 2.52}, "Pt": {"Vzz_1e21_V_per_m2": 19.4, "asymmetry": 0.48, "Vzz_axis": "along a"}, "Al": {"Vzz_1e21_V_per_m2": 0.85, "asymmetry": 0.12, "isotope": "27Al", "quadrupole_coupling_size_MHz": 3.0, "highest_NQR_line_MHz": 0.897}}}, "structure": {"cell": {"a": 3.315, "b": 4.601, "c": 4.839}, "sites": [["Sc", "1a", 0, 0, 0], ["Sc", "1b", 0, 0.5, 0.4313], ["Pt", "1c", 0.5, 0, 0.5453], ["Al", "1d", 0.5, 0.5, 0.906]], "relaxed_in": "r²SCAN", "starting_structure": "a calculated one from the Alexandria database"}, "ground_state": {"method": "r²SCAN", "program": "dft", "energy_above_hull_meV_per_atom": 75, "magnetic_order": "none"}, "notes_on_the_results": {"notes": ["By Löwdin's projections in the DFT code, Pt's d orbitals hold 8.97 electrons, and dxy + dx²−y² − (dxz + dyz)/2 − dz² is −0.03, with z along the axis of Vzz. These counts move charge from anions to cations, so they compare only between sites with like neighbours, and to about 0.03 electron. A positive imbalance makes Vzz more positive, but uneven p orbitals, which aren't counted, often outweigh it.", "The gradient at Pt is what is left of large parts that cancel.", "At Sc1, Sc2 and Al, a coarser mesh of k-points may change the gradient by up to a quarter, or by 0.04 × 10²¹ V/m² where it is small."]}, "run_times": {"this_property": ["r²SCAN single point with electric field gradients (4 atoms, 13,056 k-points): 3.7 min on 4 vCPUs (Intel Xeon).", "r²SCAN single point with electric field gradients on a coarser k-mesh as a check (4 atoms, 5,184 k-points): 81 s on 4 vCPUs (Intel Xeon).", "r²SCAN single point (4 atoms, 2,860 k-points): 45 s on 4 vCPUs (Intel Xeon).", "Together these used 23 vCPU-minutes."]}}